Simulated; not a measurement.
{"formula": "Ba3Ir2O9", "space_group": "R-3c", "property": "refractive index and optical absorption", "method": {"name": "r²SCAN by independent particles, moved to HSE06's gap, without excitons, local fields, phonons or spin–orbit coupling", "program": "dft", "known_error": "We have no test on magnets, and in our tests on 54 other crystals with direct gaps over 1.2 eV, it missed the refractive index measured below the gap by 3% on average."}, "notes": ["Spin–orbit coupling, which is left out, may change the gap and this spectrum.", "The onsets share the error of HSE06's gap. In our one test on a magnet of a 4d or 5d metal HSE06's gap was about 2 eV wider than the measured one, and in 44 magnetic insulators of 3d metals it missed by 0.7 eV on average.", "Coordinates of k are in the reciprocal axes of the conventional cell.", "The remaining notes are on the crystal's structure and ground state.", "With spin–orbit coupling a gap in r²SCAN is usually too narrow, so it needn't be nearer the real one than the gap without.", "The magnetic orders were compared without spin–orbit coupling, which is strong on Ir, and can change which is lowest.", "r²SCAN can choose the wrong magnetic order, or give one to a crystal that really has none."], "caution": "Some of these results are doubtful; see the notes after them.", "values": {"refractive_index_at_long_wavelengths": 2.4, "electronic_permittivity": 5.76, "refractive_index_at_589_nm": 2.79, "refractive_index_at_589_nm_by_polarisation": {"across c": 2.64, "along c": 3.07}, "birefringence_at_long_wavelengths": 0.095, "birefringence_at_589_nm": 0.434, "abbe_number": null, "onset_of_direct_absorption_at_1_per_μm_eV": 2.39, "onset_above_band_gap_eV": 0.03, "onset_of_direct_absorption_at_10_per_μm_eV": 2.46, "direct_absorption_at_589_nm_per_μm": 0, "efficiency_of_an_ideal_solar_cell_0.5_μm_thick_by_direct_absorption_percent": 12.4}, "structure": {"cell": {"a": 10.042, "c": 14.025}, "sites": [["Ba", "18e", 0.3361, 0, 0.25], ["Ir", "12c", 0, 0, 0.1498], ["O", "18e", 0.852, 0, 0.25], ["O", "36f", 0.0013, 0.1635, 0.4127]], "relaxed_in": "r²SCAN", "starting_structure": "a calculated one from the Alexandria database"}, "ground_state": {"method": "r²SCAN", "program": "dft", "energy_above_hull_meV_per_atom": 0, "magnetic_order": "antiferromagnetic"}, "notes_on_the_results": {"notes": ["Every transition is moved up by 1.21 eV, which makes the least direct gap 2.35 eV, as in HSE06. That is also its band gap.", "The transition across r²SCAN's least direct gap, at the zone-boundary point k = (0, 0.5, 1), is weak: its Kane energy 2|p|²/m is 0.02 eV, as a mean over polarisations (0.03 across c and 0.00 along c). No transition at that point up to 3.0 eV higher has a mean Kane energy of 1 eV.", "The polarisations' onsets lie close together: their spread, from where one reaches 1 per μm to where all do, is 0.02 eV.", "Up to 9 eV, the mean ε₂, smoothed, has 6 peaks, of which the lowest in energy and the most prominent are 9.2 at 2.6 eV, 6.1 at 3.8 eV, 5.4 at 4.3 eV and 6.4 at 7.5 eV.", "The mean index rises by 1.0908 from 656 to 486 nm, for an Abbe number of 1.6, which doesn't count, since the crystal absorbs at or near those wavelengths.", "Sunlight (AM1.5G) offers 8.2 mA/cm² above the band gap of 2.35 eV, of which a film 500 nm thick on a mirror, with no reflection at its front, absorbs 6.6. With only the radiative loss of a perfect absorber with that gap, a film's efficiency would be 12.4%. That is as uncertain as the absorption near the edge.", "The shift exceeds the gap that it corrects, so the strength of the absorption near the edge is uncertain. Where that absorption is strong, the index is uncertain too, even at long wavelengths. In a magnet one shift for all transitions is crude, and those within an ion's own shell, which colour many such crystals, are missing. If p, d or f levels of Ir form a band edge, spin–orbit coupling mixes them, which can brighten a weak or forbidden transition, though not one that parity forbids.", "The remaining notes are on the crystal's structure and ground state.", "Without a U, the gap in r²SCAN of a compound with moments on an open d shell can be several times too narrow."]}, "run_times": {"this_property": ["HSE06 single point with band energies (28 atoms, 3×3×3 k-mesh, bands at 1 k-point, spin-polarised): 2.1 min on 16 vCPUs (AMD EPYC).", "r²SCAN single point with independent-particle optics, 2 runs (28 atoms, 108 k-points, spin-polarised): 71 s (1 k-point for the optics, 87 empty bands) and 42 min (137 empty bands) on 16 vCPUs (AMD EPYC).", "Together these used 12 vCPU-hours."]}}